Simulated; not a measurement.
{"formula": "NaP7", "space_group": "I4_1/acd", "property": "effective masses", "method": {"name": "r²SCAN without spin–orbit coupling or phonons, as the bare bands' conductivity masses, averaged over each edge's carriers at 300 K", "program": "The DFT code and BoltzTraP2 26.3.1", "known_error": "We have no test on bands as narrow as its holes', whose masses depend strongly on the functional, and whose real carriers often hop as small polarons, while in our tests the electrons' masses of 12 semiconductors were 8% off HSE06's."}, "notes": ["A carrier's mass is the harmonic mean over directions.", "The distance to the next band is the least at one k-point, among the states within 0.1 eV of the edge.", "The remaining notes are on the crystal's structure and ground state.", "The gap in r²SCAN is typically 20 to 30% too narrow, by our tests."], "structure": {"origin_choice": 2, "cell": {"a": 14.336, "c": 14.903}, "sites": [["Na", "16f", 0.1154, 0.3654, 0.125], ["P", "16e", 0.4757, 0, 0.25], ["P", "32g", 0.0698, 0.0594, 0.3512], ["P", "32g", 0.0871, 0.0746, 0.0772], ["P", "32g", 0.1823, 0.0428, 0.9647]], "relaxed_in": "r²SCAN", "starting_structure": "a calculated one from the Materials Project"}, "values": {"electron_mass_mₑ": 1.9, "electron_masses_by_direction_mₑ": {"in the ab plane": 3.9, "along c": 0.97}, "electron_density_of_states_mass_mₑ": 2.9, "effective_density_of_conduction_states_at_300_K_per_cm3": 1.3e+20, "conduction_bottom_at": "Γ", "distance_to_the_next_conduction_band_eV": 0.0, "hole_mass_mₑ": 3.0, "hole_masses_by_direction_mₑ": {"in the ab plane": 6.8, "along c": 1.4}, "hole_density_of_states_mass_mₑ": 5.4, "effective_density_of_valence_states_at_300_K_per_cm3": 3.2e+20, "valence_top_at": "Γ", "distance_to_the_next_valence_band_eV": 0.0}, "ground_state": {"method": "r²SCAN", "program": "dft", "energy_above_hull_meV_per_atom": 0, "magnetic_order": "none"}, "run_times": {"this_property": ["r²SCAN single point with band energies, 7 runs (64 atoms, 2×2×2 k-mesh): from 9 s (bands at 1 k-point) to 3.5 min (bands at 320 k-points) on 16 vCPUs (AMD EPYC), summing to 11 min.", "BoltzTraP2, band interpolation and Boltzmann transport (64 atoms, 19 bands, 349 irreducible k-points): 5 s on 4 vCPUs (AMD EPYC).", "Together these used 2.9 vCPU-hours."]}}